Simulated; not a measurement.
{"formula": "Tb3CuSiSe7", "space_group": "P6_3", "property": "point defect", "of": {"defect": "interstitial H"}, "method": {"name": "r²SCAN supercell at one k-point, searched from several starting structures in PBEsol, corrected for its size, and set against HSE06's band edges", "program": "VASP 6.6.1, with our DFT code for the band edges and the permittivity, and pydefect 0.10.1 for the correction", "known_error": "Hydrogen's levels were 0.07 eV from measured ones on average in eight semiconductors; formation energies were 0.5 eV off for Schottky and Frenkel pairs, nearly all in halides, and a like calculation of neutral oxygen vacancies was 0.8 eV off."}, "notes": ["Charges from +1 to −1 were calculated, in a supercell of 48 atoms whose images lie 10.3 Å apart. There, at one mean-value k-point, away from Γ, VASP relaxed eleven defect structures with PBEsol, and then, with r²SCAN, the best at each charge that the defect held. A relaxation stops, often at its first step in the second functional, once it is predicted to gain under 4 meV more in the first or 8 meV in the second, and that gain is counted. One that runs out of steps may have up to 50 meV left. The size correction (after Kumagai and Oba) uses a static permittivity of 15.8 to 17.4 by axis.", "Aligned by the mean electrostatic potential, HSE06's valence-band top lies 0.39 eV below r²SCAN's, and its conduction-band bottom 0.12 eV above r²SCAN's, whose gap is 1.84 eV with the supercell's settings. The 4f electrons of Tb are held in the core, so any band edge, level or trapping that they would bring is left out. Unless it is said below, a deep level stays put while those edges move, so its depth changes by that edge's shift.", "H₂ is taken as no richer than at 1000 K and 1 bar, and all else is at 0 K.", "Only its likeliest places were calculated, so a lower one may have been missed. Only the nearest neighbours are listed, so longer bonds may be left out.", "The remaining notes are on the crystal's structure and ground state.", "Tb is calculated as trivalent, with its 4f electrons held in the core, so their moment and levels are left out. Its PAW file is pslibrary's, regenerated with an added f projector that was set by agreement with VASP.", "r²SCAN puts Cu's and Ag's filled d levels too high, so such a compound's gap is typically 0.6 to 1.1 eV too narrow, and can close."], "caution": "Some of these results are doubtful; see the notes after them.", "structure": {"cell": {"a": 10.329, "c": 6.017}, "sites": [["Tb", "6c", 0.1328, 0.3562, 0], ["Cu", "2a", 0, 0, 0.452], ["Si", "2b", "1/3", "2/3", 0.5903], ["Se", "2b", "1/3", "2/3", 0.2162], ["Se", "6c", 0.0985, 0.2595, 0.468], ["Se", "6c", 0.1017, 0.5794, 0.7425]], "relaxed_in": "r²SCAN", "starting_structure": "a calculated one from the Materials Project"}, "values": {"host_band_gap_eV": 2.35, "stable_charges": [1, -1], "further_charges_may_be_stable": true, "transition_levels": [{"charges": "+1/-1", "above_valence_band_eV": 1.0, "below_conduction_band_eV": 1.35}], "formation_energy_with_fermi_level_at_valence_band_top_eV": {"+1": 0.96, "-1": 2.96}, "formation_energy_with_fermi_level_in_mid_gap_eV": 1.79, "growth_for_these_energies": {"favours_the_defect": "most", "chemical_potentials_from_elements_at_0_K_eV": {"H": -0.71}, "in_equilibrium_with": ["H₂ gas at 1000 K and 1 bar"]}}, "ground_state": {"method": "r²SCAN", "program": "our DFT code", "energy_above_hull_meV_per_atom": 0, "magnetic_order_without_4f_moments": "none"}, "notes_on_the_results": {"notes": ["The level (+1/−1) is where those two charges cross, but the charge 0 may be stable between them, since the search for a trapped hole found only one that has at most a quarter of its orbital on any one atom, and whose depth this method can't give. Such a carrier can still be a small polaron that one atom shares with its neighbours. By r²SCAN or r²SCAN+rVV10, with the self-interaction taken out, most that we examined had over two thirds of their orbital on seven atoms. The charge of +1 may not be stable at all, since the state at a charge of 0 may lie lower.", "At a charge of +1, it has 2 Se at 1.69 to 1.89 Å. At a charge of −1, it has 2 Tb at 2.03 Å.", "These further numbers aren't settled. A state at a charge of 0 isn't counted, since a carrier might trap itself more deeply. If it is counted, then by r²SCAN's own states, at +1, 0 and −1, the metastable (0/−1) lies 0.55 eV above the valence-band top. At a charge of 0 the search for a trapped hole found one that is bound by 0.44 eV, but only 18% of it lies on its leading atom. The distortion that traps the hole costs 0.48 eV, so that its light would peak at 1.44 eV."]}, "run_times": {"this_property": ["Our DFT code, r²SCAN single point (24 atoms, 36 k-points): 37 s on 4 vCPUs (Intel Xeon).", "Our DFT code, HSE06 single point with band energies (24 atoms, 36 k-points, bands at 2 k-points): 7.5 min on 32 vCPUs (Intel Xeon).", "Our DFT code, r²SCAN single point with band energies (24 atoms, 45 k-points, bands at 4 k-points): 41 s on 4 vCPUs (Intel Xeon).", "Our DFT code, r²SCAN DFPT Γ-point phonons, permittivity and Born charges with their ground state (24 atoms, 45 k-points, 288-point k-mesh for the field's response in a reduced basis): 69 min on 16 vCPUs (AMD EPYC).", "pydefect, finite-size charge corrections, 20 runs: 2 to 3 s each on 4 vCPUs, summing to 51 s.", "Its runs, timed or not, include those on the perfect crystal, and any on an element, but not those behind its hull of competing phases."]}}